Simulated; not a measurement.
{"formula": "MgAg2", "space_group": "Cmcm", "property": "Bader charges", "method": {"name": "r²SCAN, with Bader's analysis of the density", "program": "our DFT code", "known_error": "In our tests on over 100 crystals, our DFT code's and VASP's mean charges of an element differed by 0.01 e in the median, and by about 0.3 e at most, in perchlorates, where our DFT code's match a calculation with all the electrons."}, "notes": ["Sites are numbered by element in the order of the structure's list, and are given only where an element's atoms differ by 0.05 e or more.", "A Bader charge is not an oxidation state: in a salt it's usually smaller, and in an alloy it also counts how the atoms share the space.", "Our own script averages the atoms' charges, and gives any maximum of the density on a bond between two like atoms of a non-metal or metalloid to those atoms.", "Electrons between the atoms, as in an electride, count as an atom's unless the density has a maximum there."], "values": {"mean_charges_e": {"Mg": 1.56, "Ag": -0.78}, "charges_of_unlike_sites_e": {"Ag1": -1.04, "Ag2": -0.52}, "mean_basin_volumes_Å3": {"Mg": 6.2, "Ag": 23.4}}, "structure": {"cell": {"a": 3.23, "b": 14.177, "c": 4.641}, "sites": [["Mg", "4c", 0, 0.0981, 0.25], ["Ag", "4c", 0, 0.4332, 0.25], ["Ag", "4c", 0, 0.7658, 0.25]], "relaxed_in": "r²SCAN", "starting_structure": "a calculated one from the Alexandria database"}, "ground_state": {"method": "r²SCAN", "program": "our DFT code", "energy_above_hull_meV_per_atom": 20, "magnetic_order": "none"}, "notes_on_the_results": {"notes": ["The remaining notes are on the crystal's structure and ground state.", "Another structure of this formula, one from the Materials Project in space group Cmcm too but with its atoms arranged differently, lies 6 meV per atom below the crystal."]}, "run_times": {"this_property": ["Our DFT code, r²SCAN single point with Bader charges (6 atoms, 972 k-points): 24 s on 4 vCPUs (Intel Xeon)."]}}